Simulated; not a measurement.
{"formula": "Ni2ScSbO6", "space_group": "R3", "property": "infrared spectrum", "method": {"name": "PBEsol+U (U = 6.2 eV on Ni), from the harmonic vibrations at Γ and the Born charges", "program": "dft", "known_error": "In our tests of r²SCAN on 200 measured infrared and Raman lines of 41 crystals, half of the frequencies were within 1.6% and nine in ten within 7%, soft ones worst, but no intensity was compared with a measurement; none of those tests was in PBEsol+U."}, "notes": ["By symmetry, the optical modes are 9A + 9E, seen in both Raman and infrared spectra.", "The lines are at their harmonic, transverse frequencies. Stability away from Γ wasn't calculated. Only some are described one by one, mostly the strongest. Intensities are areas, averaged over directions and for a mole of the formula as it's written. A relative one has the largest as 100. Brackets give the direction of the field that is absorbed. Only the main shares of the kinetic energy are given. A line with no motion named may still stretch bonds.", "The values leave out spin–orbit coupling.", "The remaining notes are on the crystal's structure and ground state.", "In our tests on oxides of divalent Mn or Ni, the gap in r²SCAN with a U was mostly too narrow, by up to 1.8 eV.", "r²SCAN+U can choose the wrong magnetic order, or give one to a crystal that really has none."], "values": {"infrared_active_lines": 18, "strongest_line_cm-1": 407, "its_intensity_km_per_mol": 1836, "total_intensity_km_per_mol": 7630, "highest_polar_longitudinal_frequency_cm-1": 697, "lines": [{"frequency_cm-1": 177, "symmetry": "A (∥ c)", "relative_intensity": 0, "raman_active": true, "kinetic_energy": "Ni 69%, Sb 18%"}, {"frequency_cm-1": 291, "symmetry": "A (∥ c)", "relative_intensity": 55, "raman_active": true, "kinetic_energy": "O 57%, Sc 25%, Ni 17%"}, {"frequency_cm-1": 298, "symmetry": "E (⊥ c)", "relative_intensity": 30, "raman_active": true, "kinetic_energy": "O 51%, Ni 24%, Sc 17%", "motion": "stretches Ni–O"}, {"frequency_cm-1": 407, "symmetry": "E (⊥ c)", "relative_intensity": 100, "raman_active": true, "kinetic_energy": "O 87%", "motion": "stretches Ni–O"}, {"frequency_cm-1": 433, "symmetry": "A (∥ c)", "relative_intensity": 24, "raman_active": true, "kinetic_energy": "O 94%", "motion": "stretches Ni–O"}, {"frequency_cm-1": 461, "symmetry": "E (⊥ c)", "relative_intensity": 55, "raman_active": true, "kinetic_energy": "O 93%", "motion": "stretches Ni–O"}, {"frequency_cm-1": 540, "symmetry": "E (⊥ c)", "relative_intensity": 25, "raman_active": true, "kinetic_energy": "O 96%", "motion": "stretches Sb–O"}, {"frequency_cm-1": 583, "symmetry": "A (∥ c)", "relative_intensity": 34, "raman_active": true, "kinetic_energy": "O 95%", "motion": "stretches Sb–O"}, {"frequency_cm-1": 616, "symmetry": "E (⊥ c)", "relative_intensity": 36, "raman_active": true, "kinetic_energy": "O 95%", "motion": "stretches Sb–O"}, {"frequency_cm-1": 686, "symmetry": "A (∥ c)", "relative_intensity": 0, "raman_active": true, "kinetic_energy": "O 100%", "motion": "stretches Sb–O"}], "all_absorbing_lines_cm-1": [177, 211, 224, 232, 273, 291, 298, 334, 344, 389, 407, 433, 461, 518, 540, 583, 616, 686], "their_relative_intensities": [0, 1, 3, 13, 1, 55, 30, 17, 8, 1, 100, 24, 55, 14, 25, 34, 36, 0]}, "structure": {"cell": {"a": 5.174, "c": 14.067}, "sites": [["Ni", "3a", 0, 0, 0], ["Ni", "3a", 0, 0, 0.4951], ["Sc", "3a", 0, 0, 0.2033], ["Sb", "3a", 0, 0, 0.6967], ["O", "9b", 0.0298, 0.3472, 0.7642], ["O", "9b", 0.0375, 0.6667, 0.269]], "relaxed_in": "r²SCAN+U (U = 2.4 eV on Ni)", "starting_structure": "a calculated one from the Materials Project"}, "ground_state": {"method": "r²SCAN+U", "program": "dft", "energy_above_hull_meV_per_atom": 0, "magnetic_order": "ferrimagnetic"}, "notes_on_the_results": {"notes": ["Perturbation theory here doesn't take r²SCAN+U with spin, so the crystal was relaxed again in PBEsol+U, with a U of 6.2 eV on Ni. These results are for that crystal, and the structure that is given is the one from which it began. The new cell is 0.1% smaller, and its gap on the k-mesh is 2.99 eV.", "The Born charges, as means over directions and each element's atoms, are 2.00 for Ni, 4.13 for Sc, 4.87 for Sb and −2.17 for O.", "The remaining notes are on the crystal's structure and ground state.", "Its opposed Ni moments are equal, as in an antiferromagnet, and it counts as ferrimagnetic only because no symmetry relates their sites."]}, "run_times": {"this_property": ["PBEsol+U single point, 2 runs (10 atoms, spin-polarised): 11 s (98 k-points) and 32 s (7×7×7 k-mesh) on 4 vCPUs.", "PBEsol+U relaxation (10 atoms, 98 k-points, spin-polarised, 6 steps): 38 s on 4 vCPUs (Intel Xeon).", "PBEsol+U single point with band energies, 3 runs (10 atoms, 7×7×7 k-mesh, spin-polarised): from 25 s (bands at 15 k-points) to 62 s (bands at 18 k-points) on 4 vCPUs, summing to 2.2 min.", "PBEsol+U DFPT Γ-point phonons, permittivity and Born charges with their ground state (10 atoms, 98 k-points, 128-point k-mesh for the field's response in a reduced basis, spin-polarised): 5.1 min on 16 vCPUs (Intel Xeon).", "Together these used 96 vCPU-minutes."]}}